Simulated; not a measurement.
{"formula": "TlBa2YO5", "space_group": "Cmc2_1", "property": "spin–orbit splittings at the band edges", "method": {"name": "r²SCAN with spin–orbit coupling", "program": "dft", "known_error": "In our tests on 11 semiconductors with no atom heavier than tellurium, r²SCAN's split-off energies were typically 5% under the measured ones (in Carrier and Wei, arXiv:cond-mat/0403409), while its gaps are usually too narrow, and its spin splittings have had only one test against measurement (Sakano et al., arXiv:1205.3005)."}, "notes": ["The bands, and so the gap, were made self-consistent with spin–orbit coupling, with no atom moved.", "The remaining notes are on the crystal's structure and ground state.", "The gap in r²SCAN is typically 20 to 30% too narrow, by our tests."], "structure": {"cell": {"a": 3.582, "b": 14.831, "c": 11.49}, "sites": [["Tl", "4a", 0, 0.0209, 0], ["Ba", "4a", 0, 0.3601, 0.1741], ["Ba", "4a", 0, 0.3893, 0.7688], ["Y", "4a", 0, 0.2824, 0.4543], ["O", "4a", 0, 0.0061, 0.6812], ["O", "4a", 0, 0.1327, 0.4639], ["O", "4a", 0, 0.189, 0.0786], ["O", "4a", 0, 0.2202, 0.8257], ["O", "4a", 0, 0.4395, 0.4065]], "relaxed_in": "r²SCAN", "starting_structure": "a calculated one from the Alexandria database"}, "values": {"r²SCAN_gap_without_the_coupling_eV": 1.54, "r²SCAN_gap_with_the_coupling_eV": 1.54, "valence_top_at": "Γ", "conduction_bottom_at": "Γ", "valence_spin_splitting_meV": 0, "valence_spin_splitting_coefficient_α_eV_Å": "under 0.05", "conduction_spin_splitting_meV": 0, "conduction_spin_splitting_coefficient_α_eV_Å": 0.08}, "ground_state": {"method": "r²SCAN", "program": "dft", "energy_above_hull_meV_per_atom": 27, "magnetic_order": "none"}, "notes_on_the_results": {"notes": ["Without the coupling, neither edge is a threefold level that lies clear of the other bands, so no split-off energy is given.", "Spins at the valence edge: the band's two branches lie within 1 meV of each other. Near Γ they have no splitting that is linear in k, or one with a coefficient under 0.05 eV Å. The fit gives about 0.016, which is too small to be resolved here.", "Spins at the conduction edge: the band's two branches lie within 1 meV of each other. Near Γ they part by 2αk, with a linear coefficient α of 0.08 eV Å along [1 0 0] and next to nothing across it. The spins keep mostly to one axis, along [0 1 0]. Their component along it makes up 100% of their squared length, with each direction of k weighted by its splitting squared. Rashba's pattern makes up 48% of the spins' squared length, with the same weights."]}, "run_times": {"this_property": ["r²SCAN+SOC single point with band energies (18 atoms, 40 k-points, with a search for the band edges over many further k-points): 94 s on 16 vCPUs (Intel Xeon)."]}}